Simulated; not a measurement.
{"formula": "LiAuS", "space_group": "Fddd", "property": "dielectric response", "method": {"name": "r²SCAN perturbation theory, at 0 K", "program": "dft", "known_error": "In our tests against measurements, in r²SCAN, electronic permittivities over 5, in transition metals' compounds, were typically 16% too high (12 crystals), and static ones under 20 in those compounds were 13% off (10, mostly measured at room temperature)."}, "notes": ["The indices and the reflectance, at normal incidence, hold well below the gap and above the vibrations, and the polarisability is by Clausius and Mossotti's relation. A single permittivity is a mean over directions, and the single index and the reflectance follow from the mean electronic permittivity. The principal indices are listed lowest first, and the birefringence is their spread.", "Tensors have x along a and y in the plane of a and b, and a Born tensor is that of the atom at its site's listed position, with a row for each direction of the field.", "The listed frequencies are harmonic, at Γ and transverse, with each degenerate set given once. Stability away from Γ wasn't calculated.", "The values leave out spin–orbit coupling.", "The remaining notes are on the crystal's structure and ground state.", "The gap in r²SCAN is typically 20 to 30% too narrow, by our tests.", "With spin–orbit coupling a gap in r²SCAN is usually too narrow, so it needn't be nearer the real one than the gap without."], "caution": "Some of these results are doubtful; see the notes after them.", "structure": {"origin_choice": 2, "cell": {"a": 9.052, "b": 8.986, "c": 11.246}, "sites": [["Li", "16g", 0.125, 0.125, 0.4767], ["Au", "16c", 0, 0, 0], ["S", "16f", 0.125, 0.4123, 0.125]], "relaxed_in": "r²SCAN", "starting_structure": "a measured one from the Crystallography Open Database"}, "values": {"static_permittivity": 10.0, "electronic_permittivity": 6.26, "ionic_permittivity": 3.78, "refractive_index": 2.5, "principal_refractive_indices": [2.465, 2.491, 2.552], "birefringence": 0.086, "reflectance_below_the_gap": 0.184, "electronic_polarisability_Å3_per_formula_unit": 8.69, "static_permittivity_tensor": [[9.53, 0, 0], [0, 10.6, 0], [0, 0, 10.0]], "electronic_permittivity_tensor": [[6.51, 0, 0], [0, 6.08, 0], [0, 0, 6.21]], "born_charges_e": [{"site": "Li", "mean": 1.23, "tensor": [[1.1, -0.02, 0], [-0.23, 1.3, 0], [0, 0, 1.27]]}, {"site": "Au", "mean": 0.33, "tensor": [[0.36, -0.35, 0.65], [-0.04, 0.38, -0.29], [0.55, -0.48, 0.25]]}, {"site": "S", "mean": -1.55, "tensor": [[-1.46, 0, 0.37], [0, -1.68, 0], [0.19, 0, -1.52]]}], "infrared_active_frequencies_cm-1": [23, 51, 52, 54, 58, 89, 121, 127, 204, 206, 259, 271, 273, 318, 350, 354], "permittivity_that_each_adds": [0.0, 0.0, 0.08, 0.0, 0.01, 0.02, 0.06, 0.21, 0.65, 0.06, 0.39, 0.65, 0.88, 0.44, 0.16, 0.16], "other_optical_frequencies_cm-1": [45, 61, 93, 146, 173, 212, 219, 246, 255, 290, 304, 315, 327, 328, 335, 346, 352], "highest_polar_longitudinal_frequency_cm-1": 375}, "ground_state": {"method": "r²SCAN", "program": "dft", "energy_above_hull_meV_per_atom": 0, "magnetic_order": "none"}, "notes_on_the_results": {"notes": ["The k-mesh may be coarse for the vibrations. It wasn't refined further, since a small error in their forces would change the static permittivity by under 4%.", "Of the 3.78 that the ions add to the mean permittivity, 0.88 comes from the vibration at 273 cm⁻¹ (kinetic energy 74% Li and 25% S), 0.65 from that at 204 cm⁻¹ (86% Li and 11% Au) and 0.65 from that at 271 cm⁻¹ (74% Li and 26% S). The lowest vibration that adds 0.1 or more is at 127 cm⁻¹ (68% S, 22% Li and 11% Au), and adds 0.21. The polar vibrations' mean frequency, weighted by what each adds and taken over inverse squares, is 230 cm⁻¹. That leaves out those under 89 cm⁻¹, which together add only 0.10.", "The lowest optical vibration's kinetic energy is 96% Au, and the highest one's 81% S and 16% Au.", "The structure's symmetry forbids piezoelectricity.", "The remaining notes are on the crystal's structure and ground state.", "Learned potentials relaxed some other structures of this formula and put them higher, and DFT didn't calculate them, so one may still be lower."]}, "run_times": {"this_property": ["r²SCAN DFPT Γ-point phonons, permittivity and Born charges with their ground state (12 atoms, 75 k-points, 6×6×6 k-mesh for the density and further k-points of its own for the field's response): 91 s on 16 vCPUs (AMD EPYC)."]}}